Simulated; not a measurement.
{"formula": "ThSi", "space_group": "Pnma", "property": "surface energy and work function", "of": {"face": "(1 0 1)", "terminations": ["half a plane of Th, with Th at 0.54 Å beneath it as cut", "half a plane of Th, with Th at 1.18 Å and Si at 1.33 Å beneath it as cut"]}, "method": {"name": "r²SCAN on a slab", "program": "dft", "known_error": "In our r²SCAN tests, work functions were 0.2 eV too low on average and up to 0.7 (37 faces of 16 crystals), and five elements' mean surface energies within 21% of measurement; compounds' are untested."}, "notes": ["The surface stress is rough: in our test on one face of a metal, it went from 0.8 to 1.9 N/m with the mesh and the thickness.", "The cut leaves half of one plane on each side, and a face that ends in a whole plane can have very different values.", "The cut breaks 20.7 Th–Si (3.06 to 3.22 Å) and 17.1 Th–Th (3.78 to 3.83 Å) bonds per nm², for the two new faces together.", "The slab's two sides differ, so its energy and stress are their means, and any pair of numbers is in the order of the terminations.", "The slab is bare and stoichiometric. A learned potential (PET-OMat) chose its cut and starting positions, from which r²SCAN relaxed it, with its middle held. A reconstruction may have been missed, and no other thickness was tried.", "The values leave out spin–orbit coupling."], "caution": "The crystal's structure or ground state is in some doubt; see the notes after the results.", "structure": {"cell": {"a": 7.99, "b": 4.127, "c": 5.917}, "sites": [["Th", "4c", 0.18, 0.25, 0.1236], ["Si", "4c", 0.0379, 0.25, 0.6262]], "relaxed_in": "r²SCAN", "starting_structure": "a measured one from the Crystallography Open Database", "slab": {"atoms": 48, "thickness_A": 14.3, "surface_cell": {"a": 4.13, "b": 19.88, "gamma": 90.0}}}, "values": {"mean_surface_energy_J_per_m2": 1.47, "work_function_eV": [2.79, 3.02], "mean_tensile_surface_stress_averaged_over_directions_N_per_m": 1.9, "outer_atoms_move_out_from_slab_middle_A": [{"Th": -0.23}, {"Th": -0.29}]}, "ground_state": {"method": "r²SCAN", "program": "dft", "energy_above_hull_meV_per_atom": 0, "magnetic_order": "none"}, "notes_on_the_results": {"notes": ["Another cut of this face gives 1.39 J/m², as the mean of its two sides.", "Another cut of this face gives 1.54 J/m².", "The remaining notes are on the crystal's structure and ground state.", "Only estimates put some other structures of this formula higher, so one may still be lower. They rest partly on a stored DFT result in the DFT code's r²SCAN, and partly on a structure that a learned potential relaxed, and DFT didn't."]}, "run_times": {"this_property": ["The learned potential PET-OMat, first guess at the structure, which DFT may not use (8 atoms): 9 s on 4 vCPUs (AMD EPYC).", "The learned potential PET-OMat, screening and relaxations of candidate slabs, 3 runs (at most 112 atoms): from 27 s (1 face) to 79 s (13 faces) on 16 vCPUs (Intel Xeon), summing to 2.4 min.", "r²SCAN relaxation in a fixed cell (24 atoms, 45 k-points, cell with vacuum, 5 steps): 69 s on 4 vCPUs (AMD EPYC).", "r²SCAN single point, 2 runs: 19 s (8 atoms, 1,078 k-points) and 2.3 min (24 atoms, 98 k-points, cell with vacuum) on 4 vCPUs.", "r²SCAN relaxation in a fixed cell, 4 runs (cell with vacuum): from 27 s (16 atoms, 63 k-points, 5 steps) to 2.1 min (48 atoms, 18 k-points, 6 steps) on 16 vCPUs (AMD EPYC), summing to 3.7 min.", "r²SCAN single point, 7 runs: from 9 s (8 atoms, 1,260 k-points) to 1.8 min (48 atoms, 42 k-points, cell with vacuum) on 16 vCPUs (AMD EPYC), summing to 4.7 min.", "Together these used 3.1 vCPU-hours.", "These runs were for 5 cuts of its faces together."]}}